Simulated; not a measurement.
{"formula": "Cu3CoS4", "space_group": "I-42m", "property": "orbital make-up of the electronic states", "method": {"name": "r²SCAN, with Löwdin's projections of the states", "program": "our DFT code", "known_error": "In our tests on 61 crystals, our DFT code and VASP agreed within 0.05 eV on a centre and 1 point on a share nine times in ten, but another choice of orbitals often changes a share by 10 to 60% of itself, and typically moves a centre by 0.1 eV, or by 0.3 for an early metal's d and 0.7 for a metal's p."}, "notes": ["Our DFT code projects the states on free atoms' orbitals, made orthogonal by Löwdin's method, and our own script averages over energy, so counts and shares are approximate.", "A shell's centre is the mean energy of the middle 80% of its filled states, over all its element's atoms, and its marks are the means around their 10% and 90% points. Its count includes its share of the bonds, so a formally empty shell has one too.", "Energies are from the Fermi level, and states are counted down to −12 eV, or −17 for S 3p. A shell may have gaps between its marks, so its centre is a mean and needn't be a level. Weight in a distant band can pull a mark far out, and the centre too.", "Densities of states are of both spins, and are converged to about 5%, except beside narrow peaks and in dips. Those at the Fermi level are averaged over about 0.1 eV, so beside a steep edge they take in its tail.", "The rest of the states lies in shells that aren't named, such as most elements' outer s, or in no orbital, as between the atoms. Most metals' empty p shells aren't projected on, so their neighbours' counts and shares take in part of that weight.", "The remaining notes are on the crystal's structure and ground state.", "Without a U, r²SCAN can turn an insulating sulfide or selenide with moments into a metal, as r²SCAN did GaV₄S₈ in our tests, though most such metals had no gap in HSE06 either.", "r²SCAN can give a metal moments that are too large, or that the real one lacks, and can choose the wrong order."], "values": {"filled_shells": {"Cu 3d": {"electrons_per_atom": 9.5, "centre_eV": -2.62, "lower_mark_eV": -4.4, "upper_mark_eV": -1.0}, "Co 3d": {"electrons_per_atom": 7.5, "centre_eV": -2.6, "lower_mark_eV": -4.9, "upper_mark_eV": -0.6}, "S 3p": {"electrons_per_atom": 4.8, "centre_eV": -3.75, "lower_mark_eV": -5.6, "upper_mark_eV": -0.6}}, "states_at_the_fermi_level_per_eV_per_atom": 0.75, "mean_states_per_eV_per_atom_in_ranges_from_the_fermi_level": {"−1.5 to 0 eV": 0.96, "−0.3 to 0 eV": 0.91, "0 to 0.3 eV": 0.61, "0 to 1.5 eV": 0.4}, "shares_at_the_fermi_level_percent": {"S 3p": 48, "Cu 3d": 28, "Co 3d": 19, "the rest": 5}, "states_at_the_fermi_level_per_eV_per_atom_of_its_element": {"Cu 3d": 0.56, "Co 3d": 1.17, "S 3p": 0.72}}, "structure": {"cell": {"a": 5.16, "c": 10.301}, "sites": [["Cu", "2a", 0, 0, 0], ["Cu", "4d", 0, 0.5, 0.25], ["Co", "2b", 0, 0, 0.5], ["S", "8i", 0.2442, 0.2442, 0.3776]], "relaxed_in": "r²SCAN", "starting_structure": "a calculated one from the Alexandria database"}, "ground_state": {"method": "r²SCAN", "program": "our DFT code", "energy_above_hull_meV_per_atom": 37, "magnetic_order": "ferromagnetic"}, "notes_on_the_results": {"notes": ["Within 1.5 eV of the Fermi level the density of states, per eV and atom and averaged over about 0.1 eV, is highest (1.15) at the lower end of that range. Within 1.5 eV of the Fermi level it is lowest (0.15) at +0.85 eV."]}, "run_times": {"this_property": ["Our DFT code, r²SCAN single point with density of states (8 atoms, 8×8×8 k-mesh, 14×14×14 k-mesh for the density of states, spin-polarised): 51 s on 16 vCPUs (AMD EPYC)."]}}